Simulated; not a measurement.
{"formula": "TlAs4F13", "space_group": "I-4", "property": "band gap", "method": {"name": "HSE06, without phonons or spin–orbit coupling, but for the values that name the coupling", "program": "dft", "known_error": "In our tests on ten halides of Tl or Pb, HSE06 without spin–orbit coupling missed the measured gap by 0.3 eV on average, either way."}, "notes": ["HSE06's band edges were sought on its k-mesh, at points where the ground state's bands lie at or near their edges, and where its own levels pointed to a narrower gap. So a place that symmetry doesn't fix is usually taken from those bands, and is only rough.", "The change that spin–orbit coupling makes to the gap is from HSE06 made self-consistent with it.", "In our tests on five halides of Tl or Pb, HSE06's gap with the coupling was 0.4 to 1.0 eV narrower than the measured one.", "Coordinates of k are in the reciprocal axes of the conventional cell."], "structure": {"cell": {"a": 9.486, "c": 6.458}, "sites": [["Tl", "2a", 0, 0, 0], ["As", "8g", 0.0103, 0.3028, 0.4885], ["F", "2c", 0, 0.5, 0.25], ["F", "8g", 0.074, 0.1619, 0.6476], ["F", "8g", 0.0879, 0.6455, 0.9179], ["F", "8g", 0.1088, 0.237, 0.2816]], "relaxed_in": "r²SCAN", "starting_structure": "a guess, made by putting other elements into another crystal's structure, and relaxing or resizing it with learned potentials"}, "values": {"band_gap_eV": 6.81, "gap_type": "indirect", "valence_top_at": "near k = (0, 0, 0.2)", "conduction_bottom_at": "zone-boundary point k = (1, 0, 0)", "least_direct_gap_eV": 7.04, "least_direct_gap_at": "near k = (0.11, 0.11, 0.33)", "band_gap_with_spin_orbit_eV": 6.58, "least_direct_gap_with_spin_orbit_eV": 6.78}, "ground_state": {"method": "r²SCAN", "program": "dft", "energy_above_hull_meV_per_atom": 0, "band_gap_eV": 5.83, "band_gap_with_spin_orbit_eV": 5.6, "magnetic_order": "none"}, "run_times": {"this_property": ["HSE06 single point with band energies, 2 runs (18 atoms, 3×3×3 k-mesh): 15 s (bands at 7 k-points) and 21 s (bands at 5 k-points) on 16 vCPUs (AMD EPYC).", "HSE06+SOC single point with band energies (18 atoms, 3×3×3 k-mesh, bands at 5 k-points): 84 s on 32 vCPUs (AMD EPYC).", "Together these used 54 vCPU-minutes."]}}